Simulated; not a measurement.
{"formula": "YBe3As3", "space_group": "R-3", "property": "effective masses", "method": {"name": "r²SCAN without spin–orbit coupling or phonons, as the bare bands' conductivity masses, averaged over each edge's carriers at 300 K", "program": "The DFT code and BoltzTraP2 26.3.1", "known_error": "In our tests against HSE06 with spin–orbit coupling, r²SCAN's mean masses were 8% off for the electrons of 12 semiconductors and 13% off for the holes of nine, which were mostly too light."}, "notes": ["A carrier's mass is the harmonic mean over directions.", "The distance to the next band is the least at one k-point, among the states within 0.1 eV of the edge.", "Spin–orbit coupling splits a degenerate valence top, and can make the holes' density-of-states mass lighter.", "Coordinates of k are in the reciprocal axes of the conventional cell."], "caution": "The crystal's structure or ground state is in some doubt; see the notes after the results.", "structure": {"cell": {"a": 6.623, "c": 19.808}, "sites": [["Y", "6c", 0, 0, 0.1663], ["Be", "18f", 0.0007, 0.3302, 0.9581], ["As", "18f", 0.0009, 0.3292, 0.409]], "relaxed_in": "r²SCAN", "starting_structure": "a calculated one from the Alexandria database"}, "values": {"electron_mass_mₑ": 0.46, "electron_masses_by_direction_mₑ": {"in the ab plane": 0.36, "along c": 1.0}, "electron_density_of_states_mass_mₑ": 1.8, "effective_density_of_conduction_states_at_300_K_per_cm3": 5.9e+19, "conduction_bottom_at": "zone-boundary point k = (0.5, 0, 0.5)", "distance_to_the_next_conduction_band_eV": 0.4, "hole_mass_mₑ": 0.29, "hole_masses_by_direction_mₑ": {"in the ab plane": 0.24, "along c": 0.45}, "hole_density_of_states_mass_mₑ": 0.51, "effective_density_of_valence_states_at_300_K_per_cm3": 9.1e+18, "valence_top_at": "Γ", "distance_to_the_next_valence_band_eV": 0.0}, "ground_state": {"method": "r²SCAN", "program": "dft", "energy_above_hull_meV_per_atom": 0, "magnetic_order": "none"}, "notes_on_the_results": {"notes": ["Two bands meet at the valence top, to within 5 meV.", "The remaining notes are on the crystal's structure and ground state.", "In r²SCAN, a gap as narrow as this crystal's is often half the real one, or less."]}, "run_times": {"this_property": ["r²SCAN single point with band energies, 6 runs (14 atoms, 100 k-points): from 7 s (bands at 43 k-points) to 20 s (bands at 281 k-points) on 16 vCPUs, summing to 77 s.", "BoltzTraP2, band interpolation and Boltzmann transport (14 atoms, 5 bands, 815 irreducible k-points): 34 s on 4 vCPUs (AMD EPYC).", "Together these used 23 vCPU-minutes."]}}